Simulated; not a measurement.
{"formula": "InGaO3", "space_group": "R-3", "property": "point defect", "of": {"defect": "Sn on In's site"}, "method": {"name": "HSE06 supercell at one k-point, with the atoms held where r²SCAN left them after a search in PBEsol, and corrected for its size", "program": "VASP 6.6.1, with our DFT code for the band gap and the permittivities, and pydefect 0.10.1 for the correction", "known_error": "Twenty donors' levels were 0.13 eV from measured ones on average, but the eight deeper than 0.1 eV were 0.3 off and the worst 1.2."}, "notes": ["Charges from +1 to −1 were calculated, in a supercell of 80 atoms whose images lie 10.5 Å apart. There, at one mean-value k-point, away from Γ, VASP relaxed eight defect structures with PBEsol, and then, with r²SCAN, the best at each charge that the defect held. A relaxation stops, often at its first step in the second functional, once it is predicted to gain under 4 meV more in the first or 8 meV in the second, and that gain is counted. One that runs out of steps may have up to 50 meV left. The size correction (after Kumagai and Oba) uses a static permittivity of 12.1 to 16.2 by axis.", "Only the nearest neighbours are listed, so longer bonds may be left out.", "The remaining notes are on the crystal's structure and ground state.", "The gap of an oxide of Zn, Cd, In or tetravalent Sn in r²SCAN is often half the real one."], "caution": "Some of these results are doubtful; see the notes after them.", "structure": {"cell": {"a": 5.226, "c": 14.113}, "sites": [["In", "6c", 0, 0, 0.1382], ["Ga", "6c", 0, 0, 0.3504], ["O", "18f", 0.0223, 0.3797, 0.9216]], "relaxed_in": "r²SCAN", "starting_structure": "a calculated one from the Alexandria database"}, "values": {"host_band_gap_eV": 3.42, "stable_charges": [1, 0], "transition_levels": [{"charges": "+1/0", "above_valence_band_eV": 3.4, "below_conduction_band_eV": 0.02, "kind": "shallow donor"}]}, "ground_state": {"method": "r²SCAN", "program": "our DFT code", "energy_above_hull_meV_per_atom": 44, "magnetic_order": "none"}, "notes_on_the_results": {"notes": ["VASP then ran HSE06 on two of the defect's structures and on the perfect cell, with the atoms held. Those are the states that were stable in r²SCAN or might become so, and the hybrid hasn't tested any other charge. The valence-band top is the perfect cell's highest level, moved by r²SCAN's step from its k-point to the true top, and the gap of 3.4 eV is HSE06's by our DFT code.", "As the Fermi level rises through the gap, the defect's charge goes from +1 to 0. (+1/0) is shallow: no deeper state of its electron was found, and a hydrogen-like model with a calculated band mass of 0.22 free-electron masses binds it by roughly 0.017 eV. No negative state was found to be stable in the gap.", "Counting from the valence-band top, the study from r²SCAN's energies, in the same gap, has (+1/0) shallow, about 0.017 eV from the conduction-band bottom by a hydrogen-like model.", "At a charge of +1, it has 6 O at 2.04 to 2.16 Å, where In had 6 O at 2.11 to 2.27 Å.", "In HSE06 some of the charge is in a band at a charge of 0, so that state is left out.", "At a charge of −1 the extra electrons spread widely from each of the search's usual starting structures that settled in PBEsol, whose conduction band lies too low. So four distorted starting structures were relaxed again at a k-point where that band lies 1.01 eV higher. None gave a settled structure with those electrons localised in the gap. A DX centre isn't ruled out.", "These further numbers aren't settled. A state at a charge of 0 isn't counted, since some of the charge is in a band. If it is counted, then by HSE06's own states, at +1 and 0, (+1/0) lies 0.70 eV inside the conduction band. The energy of so spread an electron depends on the cell. At its one k-point, the perfect crystal's lowest empty level lies 1.06 eV above the conduction-band bottom, and the electron gains up to 0.15 eV by exchange with itself.", "A shallow level's depth isn't the hybrid's own, since the model takes its mass and permittivity from the study in r²SCAN. HSE06 often makes so wide a gap too narrow, by a few tenths of an eV or, in the widest, by over 2 eV, so levels may lie further from one edge or both than is given, and one just inside the true gap may be missed.", "The remaining notes are on the crystal's structure and ground state.", "The crystal lies 44 meV per atom above another structure of this formula, a measured one (COD 4031807) in space group P6_3/mmc."]}, "run_times": {"this_property": ["Our DFT code, r²SCAN single point (10 atoms, 98 k-points): 7 s on 4 vCPUs (AMD EPYC).", "Our DFT code, HSE06 single point with band energies (10 atoms, 98 k-points, bands at 3 k-points): 50 s on 16 vCPUs (AMD EPYC).", "Our DFT code, r²SCAN single point with band energies (10 atoms, 196 k-points, bands at 4 k-points): 9 s on 4 vCPUs (AMD EPYC).", "Our DFT code, r²SCAN DFPT Γ-point phonons, permittivity and Born charges with their ground state (10 atoms, 5×5×5 k-mesh, further k-points of its own for the field's response): 31 s on 16 vCPUs (AMD EPYC).", "pydefect, finite-size charge corrections, 9 runs: 2 to 3 s each on 4 vCPUs (AMD EPYC), summing to 19 s.", "Its runs, timed or not, include those on the perfect crystal, and the semilocal search for the defect's structures."]}}